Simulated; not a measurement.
{"material": "amorphous Hf₆₂Zr₃₃La₅ oxide", "nominal_atomic_percent": {"Hf": 20.84, "La": 1.68, "O": 66.39, "Zr": 11.09}, "how_its_cells_were_made": "The learned potential PET-MAD-S 1.6 cooled 6 melts of about 101 atoms (starting temperature 4300 to 4500 K) at 94 to 290 K/ps, with its pressure corrected to DFT's, to 45% of their starting temperature, and then to 300 K in a few ps. VASP, in r²SCAN+rVV10 without spin, then relaxed each glass's atoms and volume at 0 K. Springs kept the hot anions from pairing. So fast a quench leaves more disorder than a real glass has, and the composition may really crystallise or unmix.", "cell": "Number 6 of 6. One cell's values scatter about the glass's.", "atoms_in_the_cell": {"Hf": 21, "La": 2, "O": 67, "Zr": 11}, "structure": {"method": "A learned potential's quench, last relaxed in r²SCAN+rVV10 by our DFT code.", "cubic_cell_side_angstrom": 10.821, "positions_angstrom": {"Hf": [[4.53, 4.13, 4.12], [0.89, 3.4, 4.18], [5.35, 6.76, 9.4], [9.39, 3.02, 1.92], [7.14, 8.24, 0.93], [3.87, 6.33, 1.74], [1.85, 9.3, 3.83], [7.55, 7.07, 6.94], [10.76, 0.4, 5.75], [2.09, 6.43, 8.69], [4.3, 0.77, 5.69], [9.67, 8.89, 8.58], [9.61, 9.59, 3.01], [8.52, 0.22, 10.78], [7.28, 10.1, 5.47], [5.16, 4.08, 7.62], [5.36, 8.35, 3.76], [10.46, 6.32, 5.49], [3.25, 1.14, 2.54], [0.57, 3.7, 7.51], [7.72, 5.74, 3.51]], "La": [[5.78, 3.39, 0.58], [1.74, 3.9, 0.68]], "O": [[1.41, 2.04, 8.54], [2.87, 7.67, 7.16], [4.0, 4.24, 2.16], [3.56, 8.41, 4.65], [2.15, 10.3, 9.58], [4.71, 3.04, 9.37], [5.09, 1.37, 1.8], [4.11, 2.41, 6.98], [10.29, 5.77, 0.11], [9.56, 6.63, 3.66], [10.35, 4.27, 5.64], [7.99, 9.42, 7.34], [4.56, 8.29, 1.81], [0.69, 7.94, 8.69], [9.59, 7.69, 6.5], [6.92, 3.15, 6.94], [10.78, 2.39, 0.66], [4.78, 5.6, 0.19], [1.44, 4.61, 9.19], [5.55, 8.62, 10.31], [5.44, 10.38, 4.23], [7.36, 1.29, 4.57], [9.14, 0.33, 1.95], [4.34, 2.2, 4.21], [0.13, 4.53, 2.53], [3.96, 5.57, 8.45], [3.19, 0.06, 7.22], [0.37, 10.76, 3.73], [1.01, 2.17, 5.83], [3.22, 7.66, 10.01], [10.3, 10.06, 10.37], [10.8, 10.4, 7.7], [8.32, 4.75, 1.9], [6.83, 10.29, 0.95], [1.3, 5.61, 6.85], [4.63, 10.81, 9.61], [9.65, 2.59, 3.81], [2.44, 4.59, 4.55], [7.17, 0.9, 9.3], [8.01, 9.24, 9.87], [6.69, 8.05, 5.29], [2.91, 0.19, 4.3], [7.46, 9.49, 3.28], [1.94, 6.29, 1.47], [0.5, 8.52, 2.49], [1.26, 7.14, 4.57], [7.65, 2.1, 1.37], [9.22, 1.8, 6.62], [6.6, 7.04, 2.57], [7.13, 6.57, 10.62], [9.61, 1.49, 9.53], [5.9, 8.02, 7.87], [9.64, 4.1, 8.33], [4.43, 6.32, 3.75], [9.05, 8.1, 1.49], [2.73, 10.14, 1.81], [9.23, 10.1, 5.02], [8.79, 7.02, 8.63], [7.63, 3.7, 9.94], [2.62, 1.71, 0.1], [5.89, 0.03, 6.81], [8.11, 5.57, 5.57], [1.81, 2.44, 2.72], [6.61, 5.57, 8.15], [6.62, 4.05, 3.97], [1.22, 9.58, 5.75], [4.57, 5.07, 5.95]], "Zr": [[2.98, 6.51, 5.46], [3.46, 1.48, 8.85], [6.31, 9.89, 8.69], [8.23, 2.43, 8.45], [0.69, 0.9, 10.11], [3.67, 9.45, 0.05], [1.88, 9.4, 7.65], [10.71, 6.62, 1.89], [6.8, 0.63, 2.63], [8.2, 3.03, 5.32], [8.68, 5.44, 9.82]]}}, "density": {"method": "The volume that VASP's r²SCAN+rVV10 gave after the learned potential's quench.", "known_error": "It was 4% from the measured density (root mean square) in 45 oxide glasses and dense films.", "g_per_cm3": 8.0}, "thermal_conductivity": {"method": "Calculated by the harmonic theory of Allen and Feldman, in r²SCAN+rVV10 without spin, by our plane-wave PAW DFT code. That relaxed the cell's atoms again at its volume, to 0.003 eV/Å, and found its force constants by perturbation theory, at 500 eV and Γ. They were interpolated to 4×4×4 wavevectors, with the long-ranged forces of the Born charges. A mode's diffusivity sums its couplings to the others by the heat flux, and we gave that sum's delta function a Gaussian's standard deviation of 1.1 meV, which is four spacings of the lower half of the modes. The modes have Bose–Einstein statistics, and the structure is frozen at every temperature. Anharmonicity, the long free paths of sound waves, any electrons' heat and a film's interfaces are left out.", "known_error": "It usually reads low, and it failed its check on films. For about 55 bulk oxide glasses at room temperature, it gave a median 0.8 of the measured value, and 0.65 to 1.1 for eight in ten. About a quarter of those were measured as diffusivities, which we multiplied by our own heat capacities. For 19 oxide and nitride films the median was 0.8 too, but that range was 0.5 to 1.6, and it predicted the changes between one laboratory's films no better than assuming none. In–Zn and In–Ga–Zn oxides read 0.45 to 0.75, and no oxide of Hf or Zr could be checked. Other temperatures are nearly unchecked, and the cold values can be much lower still, as Si₃N₄'s was at 100 K.", "at_300_k_w_per_m_k": 0.858, "along_x_y_and_z_at_300_k_w_per_m_k": [0.859, 0.843, 0.872], "by_temperature_w_per_m_k": {"100 K": 0.419, "150 K": 0.584, "200 K": 0.707, "250 K": 0.795, "300 K": 0.858, "400 K": 0.936, "500 K": 0.979, "600 K": 1.0}}, "dielectric_response": {"method": "Perturbation theory in r²SCAN+rVV10 by our DFT code, on a shifted 2×2×2 mesh, with the ions' part from the harmonic modes at Γ. One soft mode can dominate that part in a cell.", "known_error": "These weren't themselves checked against measurements. In 356 oxide cells both constants were a median 2% above those of a method in VASP, whose static constant erred by about 25% against measured oxides. That one was 1.6 to 1.8 times too high for five of nine films with much La or Zr, and only 0.4 to 0.6 of the four highest measured constants, those of Nb₂O₅, SrTa₂O₆, LaLuO₃ and a bismuth borate.", "electronic_dielectric_constant": 4.5, "static_dielectric_constant": 22.2, "mean_born_charges_e": {"Hf": 4.95, "La": 4.38, "O": -2.53, "Zr": 5.2}}, "notes_on_the_results": {"remarks": ["1 of the 6 melts showed Bragg peaks at first, and ended amorphous only when cooled again, faster."]}, "run_times": ["r²SCAN+rVV10 relaxation, perturbation theory with a field and Allen–Feldman sums in our DFT code (101 atoms): 868 s on 16 vCPUs (AMD EPYC)."]}